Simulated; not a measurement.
{"formula": "K3CeSn2Se6", "space_group": "C2/m", "property": "Bader charges", "method": {"name": "r²SCAN+rVV10, with Bader's analysis of the density", "program": "our DFT code", "known_error": "In our tests on over 100 crystals, our DFT code's and VASP's mean charges of an element differed by 0.01 e in the median, and by about 0.3 e at most, in perchlorates, where our DFT code's match a calculation with all the electrons."}, "notes": ["A Bader charge is not an oxidation state: in a salt it's usually smaller, and in an alloy it also counts how the atoms share the space.", "Our own script averages the atoms' charges, and gives any maximum of the density on a bond between two like atoms of a non-metal or metalloid to those atoms.", "Electrons between the atoms, as in an electride, count as an atom's unless the density has a maximum there.", "The values leave out spin–orbit coupling.", "The remaining notes are on the crystal's structure and ground state.", "r²SCAN leaves the 4f electron of trivalent Ce at the Fermi level, which can make an insulator a metal. A partly filled 4f shell has several states in r²SCAN, and a calculation can end in one that is up to 0.1 eV per atom above the lowest."], "values": {"mean_charges_e": {"K": 0.79, "Ce": 1.83, "Sn": 1.07, "Se": -1.06}, "mean_basin_volumes_Å3": {"K": 21.7, "Ce": 20.0, "Sn": 22.1, "Se": 37.3}}, "structure": {"cell": {"a": 7.378, "b": 12.775, "c": 7.881, "beta": 108.14}, "sites": [["K", "2a", 0, 0, 0], ["K", "4g", 0, 0.3299, 0], ["Ce", "2d", 0, 0.5, 0.5], ["Sn", "4h", 0, 0.1662, 0.5], ["Se", "4i", 0.2414, 0, 0.7073], ["Se", "8j", 0.2325, 0.3361, 0.7064]], "relaxed_in": "r²SCAN+rVV10", "starting_structure": "a calculated one from the Alexandria database"}, "ground_state": {"method": "r²SCAN+rVV10", "program": "our DFT code", "energy_above_hull_meV_per_atom": 56, "magnetic_order": "none"}, "run_times": {"this_property": ["Our DFT code, r²SCAN+rVV10 single point with Bader charges (12 atoms, 256 k-points): 55 s on 16 vCPUs (Intel Xeon)."]}}